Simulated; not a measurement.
{"series": "on β-Si₃N₄(0001) with 6.0 NH₂ and 6.0 NH per nm²: first SiH₂L₂ binds at N–H and loses L as HL; and in this step the radical NH₂ replaces the grafted group's L, which leaves as a radical", "what_changes": "the ligand L", "about": "These values are gathered from the members' own records, and the series may have further members that aren't given here. A pair of members is compared in the methods that have both. The methods disagree on it if two put it in opposite orders, each by more than any stated margin, and it's otherwise too close to tell if one is within that margin. Signs are counted likewise. A percentage is null where the mean size is within the margin. Agreement between methods doesn't show that they're right.", "quantities": [{"quantity": "the adsorption energy, in eV", "methods_and_checks": ["Plane-wave PAW DFT on slabs in the DFT code, with no zero-point terms. A learned potential proposed the structures, r²SCAN+rVV10 converged them, and any other method is a single point on those. This sort of step hasn't been checked against measurements. Where 17 of our saddles' energies from the gas were set against experiments, mostly for small molecules on silicon and metals, r²SCAN+rVV10 was off by 0.38 eV on average (70% of their mean size), and too low in 16. On the same structures the error was 0.30 eV (55%) in rev-vdW-DF2, 0.28 eV (51%) in RPBE. RPBE has no dispersion term, so can put a state that dispersion binds, as it does a large adsorbed molecule, far too high. The methods' agreement is therefore also counted without it. A value “on a cluster” is a hybrid's on the slab, corrected to the named method on a cluster that is cut from it, and so isn't independent of that hybrid's."], "members": [{"member": "NEt₂", "note": "Its own record lists a doubt. Its radical was aimed by rule. In its adsorbed state the surface is already a radical, so the gas has begun to react.", "r²SCAN+rVV10": -0.56, "CCSD(T) on a cluster": -0.21, "HSE06-D3(BJ)": -0.42, "rev-vdW-DF2": -0.63, "RPBE": 0.0, "ωB97M-V on a cluster": -0.29}, {"member": "NHtBu", "note": "Its own record lists a doubt. In its adsorbed state the surface is already a radical, so the gas has begun to react.", "r²SCAN+rVV10": -0.4, "CCSD(T) on a cluster": 0.01, "HSE06-D3(BJ)": -0.27, "rev-vdW-DF2": -0.51, "RPBE": 0.01, "ωB97M-V on a cluster": -0.08}], "agreement": {"margin": 0.03, "all methods but CCSD(T) on a cluster and RPBE and ωB97M-V on a cluster": {"on_each_member's_sign": {"agree": 2, "disagree": 0}, "on_each_pair's_order": {"agree": 1, "disagree": 0}}, "all methods": {"on_each_member's_sign": {"agree": 0, "disagree": 0, "too_close_to_tell": 2}, "on_each_pair's_order": {"agree": 0, "disagree": 0, "too_close_to_tell": 1}}, "HSE06-D3(BJ) against r²SCAN+rVV10": {"on_each_member's_sign": {"agree": 2, "disagree": 0}, "on_each_pair's_order": {"agree": 1, "disagree": 0}, "mean_difference": 0.135, "mean_absolute_difference_as_percent_of_the_mean_size": 28.1, "mean_absolute_difference_in_changes_between_members_as_percent_of_their_mean_size": 6.3}, "rev-vdW-DF2 against r²SCAN+rVV10": {"on_each_member's_sign": {"agree": 2, "disagree": 0}, "on_each_pair's_order": {"agree": 1, "disagree": 0}, "mean_difference": -0.09, "mean_absolute_difference_as_percent_of_the_mean_size": 18.7, "mean_absolute_difference_in_changes_between_members_as_percent_of_their_mean_size": 25.0}, "CCSD(T) on a cluster against r²SCAN+rVV10": {"on_each_member's_sign": {"agree": 1, "disagree": 0, "too_close_to_tell": 1}, "on_each_pair's_order": {"agree": 1, "disagree": 0}, "mean_difference": 0.38, "mean_absolute_difference_as_percent_of_the_mean_size": 79.2, "mean_absolute_difference_in_changes_between_members_as_percent_of_their_mean_size": 37.5}, "RPBE against r²SCAN+rVV10": {"on_each_member's_sign": {"agree": 0, "disagree": 0, "too_close_to_tell": 2}, "on_each_pair's_order": {"agree": 0, "disagree": 0, "too_close_to_tell": 1}, "mean_difference": 0.485, "mean_absolute_difference_as_percent_of_the_mean_size": 101.0, "mean_absolute_difference_in_changes_between_members_as_percent_of_their_mean_size": 93.7}, "ωB97M-V on a cluster against r²SCAN+rVV10": {"on_each_member's_sign": {"agree": 2, "disagree": 0}, "on_each_pair's_order": {"agree": 1, "disagree": 0}, "mean_difference": 0.295, "mean_absolute_difference_as_percent_of_the_mean_size": 61.5, "mean_absolute_difference_in_changes_between_members_as_percent_of_their_mean_size": 31.2}}}, {"quantity": "the reaction energy, in eV", "methods_and_checks": ["Plane-wave PAW DFT on slabs in the DFT code, with no zero-point terms. A learned potential proposed the structures, r²SCAN+rVV10 converged them, and any other method is a single point on those. This sort of step hasn't been checked against measurements. Where 17 of our saddles' energies from the gas were set against experiments, mostly for small molecules on silicon and metals, r²SCAN+rVV10 was off by 0.38 eV on average (70% of their mean size), and too low in 16. On the same structures the error was 0.30 eV (55%) in rev-vdW-DF2, 0.28 eV (51%) in RPBE. RPBE has no dispersion term, so can put a state that dispersion binds, as it does a large adsorbed molecule, far too high. The methods' agreement is therefore also counted without it. A value “on a cluster” is a hybrid's on the slab, corrected to the named method on a cluster that is cut from it, and so isn't independent of that hybrid's."], "members": [{"member": "NEt₂", "note": "Its own record lists a doubt. Its radical was aimed by rule.", "r²SCAN+rVV10": -0.56, "CCSD(T) on a cluster": -0.41, "HSE06-D3(BJ)": -0.52, "rev-vdW-DF2": -0.6, "RPBE": -1.09, "ωB97M-V on a cluster": -0.48}, {"member": "NHtBu", "note": "Its own record lists a doubt.", "r²SCAN+rVV10": -0.27, "CCSD(T) on a cluster": -0.17, "HSE06-D3(BJ)": -0.23, "rev-vdW-DF2": -0.3, "RPBE": -0.62, "ωB97M-V on a cluster": -0.21}], "agreement": {"margin": 0.03, "all methods but CCSD(T) on a cluster and RPBE and ωB97M-V on a cluster": {"on_each_member's_sign": {"agree": 2, "disagree": 0}, "on_each_pair's_order": {"agree": 1, "disagree": 0}}, "all methods": {"on_each_member's_sign": {"agree": 2, "disagree": 0}, "on_each_pair's_order": {"agree": 1, "disagree": 0}}, "HSE06-D3(BJ) against r²SCAN+rVV10": {"on_each_member's_sign": {"agree": 2, "disagree": 0}, "on_each_pair's_order": {"agree": 1, "disagree": 0}, "mean_difference": 0.04, "mean_absolute_difference_as_percent_of_the_mean_size": 9.6, "mean_absolute_difference_in_changes_between_members_as_percent_of_their_mean_size": 0.0}, "rev-vdW-DF2 against r²SCAN+rVV10": {"on_each_member's_sign": {"agree": 2, "disagree": 0}, "on_each_pair's_order": {"agree": 1, "disagree": 0}, "mean_difference": -0.035, "mean_absolute_difference_as_percent_of_the_mean_size": 8.4, "mean_absolute_difference_in_changes_between_members_as_percent_of_their_mean_size": 3.4}, "CCSD(T) on a cluster against r²SCAN+rVV10": {"on_each_member's_sign": {"agree": 2, "disagree": 0}, "on_each_pair's_order": {"agree": 1, "disagree": 0}, "mean_difference": 0.125, "mean_absolute_difference_as_percent_of_the_mean_size": 30.1, "mean_absolute_difference_in_changes_between_members_as_percent_of_their_mean_size": 17.2}, "RPBE against r²SCAN+rVV10": {"on_each_member's_sign": {"agree": 2, "disagree": 0}, "on_each_pair's_order": {"agree": 1, "disagree": 0}, "mean_difference": -0.44, "mean_absolute_difference_as_percent_of_the_mean_size": 106.0, "mean_absolute_difference_in_changes_between_members_as_percent_of_their_mean_size": 62.1}, "ωB97M-V on a cluster against r²SCAN+rVV10": {"on_each_member's_sign": {"agree": 2, "disagree": 0}, "on_each_pair's_order": {"agree": 1, "disagree": 0}, "mean_difference": 0.07, "mean_absolute_difference_as_percent_of_the_mean_size": 16.9, "mean_absolute_difference_in_changes_between_members_as_percent_of_their_mean_size": 6.9}}}]}